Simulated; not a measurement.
{"molecule": "ZnMe(Me-amd)", "what": "The cross section and rate for the ionisation of (N,N'-dimethylacetamidinato)(methyl)zinc by electrons, with its polarisability, in the gas", "formula": "C5H12N2Zn", "ligands": {"Me": "methyl", "Me-amd": "N,N'-dimethylacetamidinato"}, "about": "Each species is calculated as one molecule in vacuum, in its lowest form found. Molecules are chosen to fill series, and some have never been made.", "series": ["The ions of MMe(Me-amd), in the gas", "The ions of Zn(Me-amd)X, in the gas", "The ions of ZnMeX, in the gas", "The ions of ZnMe₂₋ₙ(Me-amd)ₙ, in the gas"], "method": {"structure": "The lowest form found of the neutral, a singlet, from starts that the learned potential OrbMol-v2 proposed. It was relaxed in ωB97X-D3(BJ), in PySCF.", "cross_section": "The binary-encounter-Bethe (BEB) model of Kim and Rudd (Phys. Rev. A 50, 3954), a formula with no fitted constant, on the binding and kinetic energies of Hartree–Fock orbitals from PySCF 2.15.1. Those are in def2-TZVP. The level with the largest share (100%) of the orbital that ωB97X-D3(BJ)'s ion lacks is moved to ωB97M-V's vertical ionisation energy, as is any that lies above that, and the others keep Hartree–Fock's energies, which are often too deep. The rates depend strongly on those levels, so they're rougher than the peak. It's the total over all the ions that a collision gives, but leaves out excitation followed by autoionisation. Orbitals of like energies are listed together. Atoms beyond Ne have that basis uncontracted, and SBKJC core potentials, after Huo and Kim (Chem. Phys. Lett. 319, 576). Ionisation from those cores is left out.", "on_G₀W₀'s_levels": "The same sum, on ωB97X-D3(BJ)'s orbitals in that basis, with their binding energies from PySCF's G₀W₀ (density-fitted, by analytic continuation), and with no level moved. Each estimates a band of the photoelectron spectrum, without spin–orbit coupling, though beyond about 20 eV a real band often breaks up into satellites. Levels that DFT puts deeper than 40 eV only keep DFT's energies, and are marked so. A level's make-up is Löwdin's, in the free atoms' orbitals.", "dipole_and_polarisability": "ωB97M-V without its VV10 term, in PySCF, with all electrons in x2c-TZVPPall and diffuse functions. The polarisability is the electronic part alone, from the dipole in small static fields."}, "checks_against_measurements": ["On 13 measured peak cross sections of main-group molecules (etchants, CO2 and halides of Si, Ga, Ge and Sn), BEB on Hartree–Fock's levels is off by a mean of 1.54 Å² (20.6%), and it misses the limits that were set beforehand (20% in values, 50% in their differences, and 85% of those with the right sign). Its mean signed error is -9.8%, and its largest is 3.71 Å². Its differences between related molecules are 38% off, and 10 of the 11 that are clearly not zero have the right sign. On those 13, BEB on G₀W₀'s levels is off by 22.7%, and misses the limits too. On 7 more (alcohols, oxides of nitrogen and C2H2), which are too few to judge, the two are off by 12.5% and 20.6%, or 16.1% and 19.5% with a rough value for SiMe4.", "The rates, and the cross sections away from the peak, aren't checked.", "On 240 measured photoelectron bands up to 20 eV, of 50 small closed-shell molecules with no metal (matched in order), G₀W₀ is off by a mean of 0.24 eV (1.6%) and at most 1.0 eV, which passes the limit of 3% that was set beforehand. On 58 measured first bands of closed shells, many with heavy atoms, G₀W₀ is off by a mean of 0.15 eV (1.3%) and at most 0.5 eV, which passes the limit of 3% that was set beforehand. Radicals' aren't checked.", "On 16 measured polarisabilities (of hydrides, halides, three metallocenes and OsO4), ωB97M-V is off by a mean of 0.31 Å³ (3.6%), which passes the limit of 6% that was set beforehand, as do its trends. It had no case like this one, so this counts as unchecked."], "vertical_ionisation_energy_eV": {"ωB97M-V": 7.52, "PBE0-D3(BJ)": 7.39, "r²SCAN-D4": 7.32, "B2GP-PLYP-D3(BJ)": 7.59}, "Hartree–Fock_orbitals_[binding_eV,kinetic_eV,electrons]": [[8.5, 45.4, 2, "moved to the ionisation energy"], [9.8, 36.4, 2], [11.4, 59.3, 2], [12.1, 39.0, 2], [12.4, 36.7, 2], [13.7, 27.7, 4], [14.5, 38.1, 2], [15.0, 32.9, 2], [15.3, 28.5, 4], [15.7, 26.9, 2], [16.9, 28.5, 2], [17.5, 52.5, 2], [17.6, 41.0, 2], [19.1, 57.3, 2], [20.4, 274.4, 4], [20.6, 289.7, 6], [24.0, 43.7, 4], [26.0, 39.1, 2], [27.2, 38.5, 2], [31.1, 50.3, 2], [34.3, 48.9, 2], [105.0, 151.1, 6], [157.2, 79.1, 2], [306.0, 436.0, 10], [422.4, 601.9, 4]], "BEB_cross_section_Å²": {"8 eV": 0.0954, "10 eV": 0.538, "12 eV": 1.22, "15 eV": 2.84, "20 eV": 6.8, "30 eV": 12.9, "50 eV": 18.4, "70 eV": 19.7, "100 eV": 19.5, "200 eV": 16.0, "500 eV": 9.74, "1000 eV": 6.05}, "its_peak": {"eV": 79, "Å²": 19.8}, "BEB_rate_coefficient_for_Maxwellian_electrons_m³_per_s": {"kT = 2 eV": {"value": 7.4e-16, "with_the_methods'_highest_and_lowest_ionisation_energies": [7.2e-16, 8.2e-16]}, "kT = 3 eV": {"value": 4.6e-15, "with_the_methods'_highest_and_lowest_ionisation_energies": [4.6e-15, 4.9e-15]}, "kT = 5 eV": {"value": 2.7e-14, "with_the_methods'_highest_and_lowest_ionisation_energies": [2.6e-14, 2.7e-14]}, "kT = 10 eV": {"value": 1.3e-13, "with_the_methods'_highest_and_lowest_ionisation_energies": [1.3e-13, 1.3e-13]}}, "on_G₀W₀'s_levels": {"G₀W₀_levels_[binding_eV,kinetic_eV,electrons,make-up]": [[7.8, 48.3, 2, "86% N 2p"], [9.3, 42.8, 2, "62% C 2p, 21% N 2p"], [10.1, 77.1, 2, "59% N 2p"], [11.4, 42.2, 4, "37% C 2p, 32% N 2p"], [13.0, 35.1, 4, "56% C 2p, 38% H 1s"], [13.5, 40.7, 2, "53% C 2p, 25% H 1s"], [14.0, 34.3, 2, "53% C 2p, 31% H 1s"], [14.4, 30.4, 4, "58% C 2p, 32% H 1s"], [14.7, 30.8, 2, "54% C 2p, 31% H 1s"], [15.2, 226.7, 2, "70% Zn 3d"], [15.5, 129.8, 2, "38% C 2p, 37% Zn 3d"], [15.8, 185.1, 4, "57% Zn 3d, 23% C 2p"], [15.8, 292.8, 4, "96% Zn 3d"], [16.5, 92.6, 2, "35% C 2p, 23% Zn 3d"], [16.5, 110.4, 2, "31% C 2p, 31% Zn 3d"], [17.3, 49.5, 2, "36% C 2p"], [21.1, 44.1, 2, "31% C 2s, 30% H 1s"], [21.2, 36.5, 2, "53% C 2s, 41% H 1s"], [22.9, 39.3, 2, "39% C 2s, 25% H 1s"], [23.7, 39.6, 2, "50% C 2s, 26% H 1s"], [26.4, 50.6, 2, "43% N 2s, 25% C 2p"], [28.9, 49.6, 2, "41% N 2s, 34% C 2s"], [89.4, 150.4, 6, "100% Zn 3p", "DFT's"], [136.6, 78.7, 2, "99% Zn 3s", "DFT's"], [280.0, 435.5, 10, "99% C 1s", "DFT's"], [391.4, 601.4, 4, "100% N 1s", "DFT's"]], "BEB_cross_section_Å²": {"8 eV": 0.0335, "10 eV": 0.496, "12 eV": 1.35, "15 eV": 3.33, "20 eV": 7.75, "30 eV": 14.2, "50 eV": 19.9, "70 eV": 21.4, "100 eV": 21.2, "200 eV": 17.6, "500 eV": 10.9, "1000 eV": 6.77}, "its_peak": {"eV": 80, "Å²": 21.5}, "BEB_rate_coefficient_for_Maxwellian_electrons_m³_per_s": {"kT = 2 eV": 7.6e-16, "kT = 3 eV": 5.1e-15, "kT = 5 eV": 3e-14, "kT = 10 eV": 1.5e-13}, "agreement": "Its first level, at 7.80 eV, is 4% above ωB97M-V's vertical ionisation energy. Its peak is 8% above that on Hartree–Fock's levels, and its rate at kT = 3 eV is 9% above theirs."}, "in_ωB97M-V": {"dipole_moment_D": 2.73, "mean_polarisability_Å³": 15.7}, "atoms_in_ωB97X-D3(BJ)_Å": "Zn 0.000 0.000 0.000; C 1.511 -0.728 -1.001; H 1.231 -1.667 -1.508; H 2.371 -0.948 -0.348; H 1.853 -0.027 -1.781; C -2.829 1.499 -0.956; N -1.819 0.933 -0.092; C -1.920 0.904 1.230; C -3.083 1.444 2.018; N -0.868 0.336 1.812; C -0.760 0.198 3.245; H -2.998 2.577 -0.773; H -2.500 1.398 -2.001; H -3.805 0.985 -0.873; H -3.864 1.865 1.374; H -2.733 2.227 2.709; H -3.523 0.644 2.633; H -0.771 1.171 3.772; H 0.193 -0.293 3.489; H -1.568 -0.422 3.679", "run_times": ["ωB97X-D3(BJ) relaxations of a neutral species, with its vibrations, and its single points in four functionals and with spin–orbit coupling, and its ions at that structure, its Hartree–Fock orbitals and its dipole in small fields, in PySCF (20 atoms): 1,325 s on 8 vCPUs (Intel Xeon).", "ωB97X-D3(BJ) single points of a neutral and its cation, with the neutral's Hartree–Fock orbitals and G0W0 levels, in PySCF (20 atoms): 154 s on 8 vCPUs (Intel Xeon)."]}